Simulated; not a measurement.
{"formula": "MnCr2Se4", "space_group": "C2/m", "property": "magnetic ordering temperature, exchange couplings and magnons", "method": {"name": "r²SCAN fit to collinear orders' energies, with a classical Monte Carlo", "program": "The DFT code and UppASD 6.0.2", "known_error": "On insulators in our tests, it came within a quarter of the measured ordering temperature for 8 of 17, and was mostly too high."}, "notes": ["These values belong to the calculated collinear order, which may well not be the real one, and another order would have others.", "The couplings are from the energies of collinear orders, with the relaxed crystal held. 25 runs were made, in cells of up to 14 atoms. The k-meshes have 64 to 135 points.", "The Curie–Weiss temperature is much rougher than an ordering temperature, and can have the wrong sign where couplings compete.", "For Cr, Mn, Fe and Ni, r²SCAN's couplings are about 1.2 to 2.2 times too strong (judging by Alaei et al., arXiv:2504.15764). Classical spins order too low, which partly hides that in the temperature.", "The remaining notes are on the crystal's structure and ground state.", "A real form can lie above another if it is made at high pressure or temperature. DFT can also misrank two forms, as r²SCAN puts rutile above anatase, and hcp Co above bcc.", "r²SCAN can choose the wrong magnetic order, or give one to a crystal that really has none."], "caution": "Some of these results are doubtful; see the notes after them.", "structure": {"cell": {"a": 13.662, "b": 3.695, "c": 6.318, "beta": 117.29}, "sites": [["Mn", "2a", 0, 0, 0], ["Cr", "4i", 0.2552, 0, 0.271], ["Se", "4i", 0.1285, 0, 0.462], ["Se", "4i", 0.3618, 0, 0.0253]], "relaxed_in": "r²SCAN", "starting_structure": "a calculated one from the Materials Project"}, "values": {"neel_temperature_K": null}, "ground_state": {"method": "r²SCAN", "program": "dft", "energy_above_hull_meV_per_atom": 27, "magnetic_order": "antiferromagnetic"}, "notes_on_the_results": {"notes": ["The fit is too poor for any of the figures below to be given as a value. Such a misfit comes from couplings of more than two spins, from orbitals that are filled differently in different orders, or from longer couplings than could be fitted.", "They are fitted to E = −Σ J e·e over pairs of unit vectors, so a positive J favours parallel spins. There are 7 couplings, out to 4.8 Å, which take in those of longer bonds. Of the couplings, 4 are too small to tell from none, and taken as none. The fit misses the energies by 6.1 meV per spin, where those energies span 37 meV per spin. The spins are Mn 5.0 and Cr 3.0 μB, by the orders' net moments.", "The chief couplings in meV, each with the first atom's number of such neighbours and how their spins lie: Mn–Cr −14.4 (2 at 3.10 Å, opposed), +3.6 (4 at 4.66 Å, parallel); Cr–Cr +5.5 (2 at 3.84 Å, parallel).", "All of one atom's couplings add up to: Mn +43.2, Cr +32.6 meV. In such a sum each counts as positive where it favours this order. In the model, parallel spins lie 19 meV per spin above this order, with the structure held.", "In the model this order is stable against every small turn, so no spiral, canting or other order lies lower.", "In a classical Monte Carlo (UppASD) it orders at 87 K, against 141 K in mean field. The Curie–Weiss temperature is −21 K.", "Magnons, by UppASD's linear spin-wave theory without anisotropy: their band is 31 meV wide, and long waves travel at 6.3 km/s in the fastest direction and 2.7 in the slowest.", "With the same couplings, quantum spins that all had one S would have mean-field and Curie–Weiss temperatures (S + 1)/S times as large as these classical ones. But the model's moments differ in size, and if the real spins do too, no such factor holds.", "The remaining notes are on the crystal's structure and ground state.", "The crystal lies 27 meV per atom above another structure of this formula, one built by analogy with a form of MnCr₂S₄, in space group Fd-3m.", "A non-collinear magnetic order, of which none was calculated, is likely to be lower.", "Against the structure on which the magnetic orders were first compared, the lowest one's relaxation strains the crystal by up to 1.5% and shifts atoms by up to 0.05 Å.", "Without a U, the gap in r²SCAN of a compound with moments on an open d shell can be several times too narrow."]}, "run_times": {"this_property": ["r²SCAN single point, 23 runs (14 atoms, spin-polarised): from 10 s (80 k-points) to 43 s (72 k-points) on 16 vCPUs, summing to 8.5 min.", "r²SCAN single point, 2 runs (7 atoms, 135 k-points, spin-polarised): 15 to 16 s each on 4 vCPUs (AMD EPYC).", "UppASD, classical Heisenberg Monte Carlo temperature scan with the model's ground state and spin waves (6 spins and 16 couplings per cell, supercells of some thousands of spins): 23 s on 16 vCPUs (Intel Xeon).", "Together these used 2.4 vCPU-hours."]}}